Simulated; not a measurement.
{"formula": "CrTeS", "space_group": "F-43m", "property": "altermagnetism and spin splitting", "method": {"name": "r²SCAN", "program": "dft", "known_error": "Its classing of a given order agreed with a second analysis for all 137 antiferromagnets in our tests, so it is as sure as the calculated order and structure."}, "notes": ["The values leave out spin–orbit coupling.", "The remaining notes are on the crystal's structure and ground state.", "Without a U, r²SCAN can turn an insulating sulfide or selenide with moments into a metal, as r²SCAN did GaV₄S₈ in our tests, though most such metals had no gap in HSE06 either.", "r²SCAN can give a metal moments that are too large, or that the real one lacks, and can choose the wrong order."], "caution": "The crystal's structure or ground state is in some doubt; see the notes after the results.", "structure": {"cell": {"a": 10.275}, "sites": [["Cr", "16e", 0.1058, 0.1058, 0.1058], ["Te", "16e", 0.3706, 0.3706, 0.3706], ["S", "16e", 0.8807, 0.8807, 0.8807]], "relaxed_in": "r²SCAN", "starting_structure": "a calculated one from the Open Quantum Materials Database"}, "values": {"is_altermagnet": false, "largest_spin_moment_within_a_sphere_μB": 2.46, "best_other_order_less_best_altermagnet_meV_per_magnetic_atom": -42}, "ground_state": {"method": "r²SCAN", "program": "dft", "energy_above_hull_meV_per_atom": 125, "magnetic_order": "antiferromagnetic"}, "notes_on_the_results": {"notes": ["In the calculated order, spins are opposed in 2/3 of the Cr–Cr pairs at 3.08 Å and in none at 4.19 Å. The real crystal's pattern can be another.", "It isn't an altermagnet, since a translation takes one spin's atoms to the other's, which makes the two spins' bands the same at every k-point. Of the orders that were searched, the best altermagnet lies 42 meV per Cr higher. That compares the best order of each sort on the structure and k-points of the search's rougher runs, and so leaves out what each gains by relaxing.", "The remaining notes are on the crystal's structure and ground state.", "In its magnetic order, a distortion strains the crystal by up to 1.1% and shifts atoms by up to 0.03 Å, which is averaged out in the structure that is given."]}}